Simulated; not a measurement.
{"formula": "K2Pb(OH)6", "space_group": "R-3", "property": "relaxed structure and formation energy", "method": {"name": "r²SCAN", "program": "our DFT code", "known_error": "On oxides and halides in our tests, it missed measured formation enthalpies by 0.07 eV per atom and volumes by 1% on average. Its competing phases and elements may have used one too. Put on one zero, their energies agreed within 0.13 meV per atom in nine of ten, but about one magnetic run in fifty ended in another state."}, "notes": ["A learned potential took the relaxation's first steps, and DFT finished it. No distortion of lower symmetry was looked for, except any that an order of spins or orbitals brings, so the crystal may be unstable against one.", "The values with spin–orbit coupling rest on a further run, with no atom moved. All the others leave it out. In our tests on six compounds, our DFT code and VASP differed by 0.01 eV per atom on average in the coupling's effect on the formation energy.", "The hull is built from a list of measured and predicted phases of these elements, in the same method. Most of those were relaxed by a learned potential and then loosely by DFT, which in a few left the potential's cell as it was.", "Without spin–orbit coupling, which lowers free atoms of Tl, Pb, Bi and Po, the cohesive energy is too high.", "The formation energy leaves out zero-point energy, which matters with so much hydrogen.", "The formation energy is relative to bcc K, fcc Pb, O₂ molecules and H₂ molecules.", "Our list of phases has no other structure of this formula, so none was compared.", "The gap in r²SCAN is typically 20 to 30% too narrow, by our tests."], "structure": {"cell": {"a": 6.641, "c": 12.839}, "sites": [["K", "6c", 0, 0, 0.2875], ["Pb", "3a", 0, 0, 0], ["O", "18f", 0.0293, 0.4472, 0.762], ["H", "18f", 0.0018, 0.449, 0.1953]], "relaxed_in": "r²SCAN", "before_relaxation": {"source": "a calculated one from the Materials Project", "space_group": "R-3", "cell": {"a": 6.719, "c": 13.249}, "sites": [["K", "6c", 0, 0, 0.2856], ["Pb", "3a", 0, 0, 0], ["O", "18f", 0.0282, 0.4439, 0.7605], ["H", "18f", 0.0049, 0.4541, 0.1974]]}}, "values": {"formation_energy_eV_per_atom": -1.266, "energy_above_hull_meV_per_atom": 0, "cohesive_energy_eV_per_atom": 3.64, "band_gap_eV": 2.81, "gap_is_direct": true, "least_direct_gap_eV": 2.81, "density_g_per_cm3": 3.94, "volume_Å3_per_atom": 10.9, "magnetic_order": "none", "formation_energy_with_spin_orbit_eV_per_atom": -1.249, "band_gap_with_spin_orbit_eV": 2.82, "least_direct_gap_with_spin_orbit_eV": 2.82, "dimensions_of_bonding": 3, "is_polar": false, "nearest_neighbours_Å": {"O–H": 0.98, "Pb–O": 2.18, "K–O": 2.8}, "neighbours": {"K": "9 O (3 at 2.80, 3 at 2.95 and 3 at 3.06 Å)", "Pb": "6 O at 2.18 Å [PbO₆ octahedron]", "O": "1 H at 0.98 Å, 1 Pb at 2.18 Å and 3 K (1 at 2.80, 1 at 2.95 and 1 at 3.06 Å)", "H": "1 O at 0.98 Å, facing 1 O at 1.84 Å (O–H···O 168°)"}, "shortest_distances_of_other_pairs_Å": {"K–Pb": 3.69}, "lowest_mixture_of_other_formulas": [{"formula": "KOH·2H2O", "space_group": "Fdd2", "share_of_atoms": 0.6, "formation_energy_eV_per_atom": -1.222, "structure_is_from": "the Materials Project"}, {"formula": "K2Pb3O7", "space_group": "Pnma", "share_of_atoms": 0.267, "formation_energy_eV_per_atom": -1.245, "structure_is_by_analogy": true}, {"formula": "KOH·H2O", "space_group": "P2_1/c", "share_of_atoms": 0.133, "formation_energy_eV_per_atom": -1.302, "structure_is_from": "the Materials Project"}], "energy_above_that_mixture_meV_per_atom": -28}, "notes_on_the_results": {"notes": ["The relaxed crystal is itself among the listed phases, one from the Materials Project, and the Materials Project or the COD lists a sample in its space group.", "No moments survive from a start with parallel spins.", "The band gap is direct, at Γ."]}, "run_times": {"relaxation_and_ground_state": ["Our DFT code, r²SCAN single point, 3 runs (15 atoms): from 5 s (50 k-points) to 14 s (7×7×7 k-mesh) on 4 vCPUs (AMD EPYC), summing to 28 s.", "Our DFT code, r²SCAN relaxation (15 atoms, 4×4×4 k-mesh, 6 steps): 10 s on 4 vCPUs (AMD EPYC).", "Our DFT code, r²SCAN single point with band energies, 2 runs (15 atoms, 4×4×4 k-mesh): 6 s (bands at 4 k-points) and 11 s (bands at 80 k-points) on 4 vCPUs (AMD EPYC).", "Our DFT code, r²SCAN+SOC single point with band energies (15 atoms, 50 k-points, bands at 10 k-points): 7 s on 16 vCPUs (AMD EPYC).", "Together these used 5.5 vCPU-minutes."]}}